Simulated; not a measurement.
{"formula": "Hf2NbRu5B2", "space_group": "P4/mbm", "property": "Bader charges", "method": {"name": "r²SCAN, with Bader's analysis of the density", "program": "our DFT code", "known_error": "In our tests on over 100 crystals, our DFT code's and VASP's mean charges of an element differed by 0.01 e in the median, and by about 0.3 e at most, in perchlorates, where our DFT code's match a calculation with all the electrons."}, "notes": ["Sites are numbered by element in the order of the structure's list, and are given only where an element's atoms differ by 0.05 e or more.", "A Bader charge is not an oxidation state: in a salt it's usually smaller, and in an alloy it also counts how the atoms share the space.", "Our own script averages the atoms' charges, and gives any maximum of the density on a bond between two like atoms of a non-metal or metalloid to those atoms.", "Electrons between the atoms, as in an electride, count as an atom's unless the density has a maximum there.", "The values leave out spin–orbit coupling."], "structure": {"cell": {"a": 9.407, "c": 3.087}, "sites": [["Hf", "4g", 0.1756, 0.6756, 0], ["Nb", "2a", 0, 0, 0], ["Ru", "2c", 0, 0.5, 0.5], ["Ru", "8j", 0.0706, 0.2178, 0.5], ["B", "4g", 0.3788, 0.8788, 0]], "relaxed_in": "r²SCAN", "starting_structure": "a calculated one from the Alexandria database"}, "values": {"mean_charges_e": {"Hf": 1.74, "Nb": 1.22, "Ru": -0.8, "B": -0.35}, "charges_of_unlike_sites_e": {"Ru1": -0.58, "Ru2": -0.86}, "mean_basin_volumes_Å3": {"Hf": 12.4, "Nb": 12.5, "Ru": 16.7, "B": 7.8}}, "ground_state": {"method": "r²SCAN", "program": "our DFT code", "energy_above_hull_meV_per_atom": 0, "magnetic_order": "none"}, "run_times": {"this_property": ["Our DFT code, r²SCAN single point with Bader charges (20 atoms, 324 k-points): 16 s on 16 vCPUs (AMD EPYC)."]}}